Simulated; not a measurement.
{"formula": "Zr3C2O", "space_group": "C2/m", "property": "surface energy and work function", "of": {"face": "(1 3 1)", "termination": "Zr3C2O, with Zr3C2O at 2.34 Å beneath it as cut"}, "method": {"name": "r²SCAN on a slab", "program": "dft", "known_error": "In our r²SCAN tests, work functions were 0.2 eV too low on average and up to 0.7 (37 faces of 16 crystals), and five elements' mean surface energies within 21% of measurement; compounds' are untested."}, "notes": ["The surface stress is rough: in our test on one face of a metal, it went from 0.8 to 1.9 N/m with the mesh and the thickness.", "The cut breaks 12.2 Zr–C (2.28 to 2.35 Å) and 6.1 Zr–O (2.38 to 2.40 Å) bonds per nm², for the two new faces together.", "The slab is bare and stoichiometric. A learned potential (PET-OMat) chose its cut and starting positions, from which r²SCAN relaxed it. A reconstruction may have been missed, and no other thickness was tried."], "values": {"surface_energy_J_per_m2": 1.68, "work_function_eV": 2.57, "tensile_surface_stress_averaged_over_directions_N_per_m": 2.7, "outer_atoms_move_out_from_slab_middle_A": {"Zr": {"least": -0.17, "greatest": -0.05}, "C": 0.01, "O": -0.02}}, "structure": {"cell": {"a": 5.722, "b": 9.909, "c": 5.741, "beta": 109.5}, "sites": [["Zr", "4i", 0.2619, 0, 0.7567], ["Zr", "8j", 0.2491, 0.3382, 0.7628], ["C", "2a", 0, 0, 0], ["C", "2d", 0, 0.5, 0.5], ["C", "4g", 0, 0.334, 0], ["O", "4h", 0, 0.1661, 0.5]], "relaxed_in": "r²SCAN", "starting_structure": "a guess, made by putting other elements into another crystal's structure, and relaxing or resizing it with learned potentials", "slab": {"atoms": 60, "thickness_A": 11.7, "surface_cell": {"a": 7.4, "b": 9.36, "gamma": 71.4}}}, "ground_state": {"method": "r²SCAN", "program": "dft", "energy_above_hull_meV_per_atom": 0, "magnetic_order": "none"}, "run_times": {"this_property": ["The learned potential PET-OMat, first guess at the structure, which DFT may not use (12 atoms): 9 s on 4 vCPUs (AMD EPYC).", "The learned potential PET-OMat, screening and relaxations of candidate slabs, 3 runs (at most 112 atoms): from 28 s (1 face) to 4.2 min (17 faces) on 16 vCPUs, summing to 5.6 min.", "r²SCAN relaxation in a fixed cell, 4 runs (cell with vacuum): from 24 s (24 atoms, 49 k-points, 4 steps) to 57 s (60 atoms, 24 k-points, 6 steps) on 16 vCPUs (AMD EPYC), summing to 3.0 min.", "r²SCAN single point, 8 runs: from 19 s (12 atoms, 1,200 k-points) to 2.2 min (24 atoms, 720 k-points) on 16 vCPUs, summing to 7.3 min.", "Together these used 4.2 vCPU-hours.", "These runs were for 4 cuts of its faces together."]}}